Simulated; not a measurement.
{"formula": "La2Co2Si", "space_group": "R-3m", "property": "band gap", "method": {"name": "HSE06, without phonons or spin–orbit coupling", "program": "dft", "known_error": "In our tests HSE06 closed several narrow gaps, of up to 0.3 eV, and an optical one of 0.75 eV. A zero can also be false where the real crystal has a lower symmetry."}, "notes": ["The remaining notes are on the crystal's structure and ground state.", "r²SCAN puts the magnetic metals Cr, Fe and Co too low in energy beside many of their compounds, so one that has been made can seem unstable, most of all where that element is among its competing phases."], "caution": "Some of these results are doubtful; see the notes after them.", "values": {"band_gap_eV": 0.0}, "structure": {"cell": {"a": 3.934, "c": 25.15}, "sites": [["La", "6c", 0, 0, 0.4251], ["Co", "6c", 0, 0, 0.311], ["Si", "3a", 0, 0, 0]], "relaxed_in": "r²SCAN+rVV10", "starting_structure": "a calculated one from the Alexandria database"}, "ground_state": {"method": "r²SCAN+rVV10", "program": "dft", "energy_above_hull_meV_per_atom": 100, "band_gap_eV": 0.0, "magnetic_order": "antiferromagnetic", "kind_of_order_is_decided_in_this_method": false}, "notes_on_the_results": {"notes": ["The moments change markedly in HSE06: one on Co is 1.47 μB, against 0.17 μB in r²SCAN+rVV10.", "In a metal a hybrid usually overstates the moments of d electrons, so the larger moment needn't be the right one.", "The remaining notes are on the crystal's structure and ground state.", "The crystal's strongest bonds, judged by their lengths, formed layers before its relaxation, and now form a three-dimensional network.", "Learned potentials relaxed some other structures of this formula and put them higher, and DFT didn't calculate them, so one may still be lower.", "The magnetic order is undecided, since the lowest states are too close to rank with confidence. DFT often gives a metal weak moments that the real one lacks, so this one's may not be real."]}, "run_times": {"this_property": ["HSE06 single point with band energies (10 atoms, 100 k-points, bands at 11 k-points, spin-polarised): 1.8 min on 16 vCPUs (AMD EPYC)."]}}